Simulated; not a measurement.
{"formula": "Mg4Te3S", "space_group": "Pmm2", "property": "lattice thermal conductivity", "of": {"temperature_K": 600}, "method": {"name": "the phonons' Boltzmann equation with three-phonon, four-phonon and isotope scattering, and wave-like tunnelling between branches, on forces from r²SCAN+rVV10", "program": "The DFT code, phono3py 4.13 and FourPhonon 1.3, with our own scripts for the force constants", "known_error": "In our tests near 300 K, some in PBEsol, crystals that were too anharmonic for this method or had imaginary modes came out at 0.3 to 4 times the measured value."}, "notes": ["Te and S are ordered here on sites with like surroundings, over which a real sample may mix them at random. The conductivity is the ordered model's. Scattering by disorder is left out, so the disordered alloy's may be several times lower, above all where it mixes unlike masses.", "An element's sites are numbered in the order in which the structure lists them.", "Wavevectors q are in the reciprocal axes of the conventional cell.", "The values leave out spin–orbit coupling.", "The remaining notes are on the crystal's structure and ground state.", "The gap in r²SCAN+rVV10 is typically 20 to 30% too narrow, by our tests."], "caution": "Some of these results are doubtful; see the notes after them.", "structure": {"cell": {"a": 4.413, "b": 8.891, "c": 6.171}, "sites": [["Mg", "1a", 0, 0, 0], ["Mg", "1b", 0, 0.5, 0.0623], ["Mg", "2h", 0.5, 0.2737, 0.4969], ["Te", "1c", 0.5, 0, 0.2703], ["Te", "2g", 0, 0.2645, 0.7666], ["S", "1d", 0.5, 0.5, 0.2635]], "relaxed_in": "r²SCAN+rVV10", "starting_structure": "a calculated one from the Materials Project"}, "values": {"conductivity_W_per_m_K": null}, "ground_state": {"method": "r²SCAN+rVV10", "program": "dft", "energy_above_hull_meV_per_atom": 44, "magnetic_order": "none"}, "notes_on_the_results": {"notes": ["The conductivity isn't settled, since in displacements as large as thermal motion's at 600 K the cubic forces are 30.6% of the harmonic ones, and we trust force constants of the lattice at rest only up to 30%. Its phonons' widths are on average 2.4% of their frequencies. The fitted force constants give no imaginary phonon.", "The solution itself came to 3.47 W/(m K), as a mean over directions. That and the figures below may be far off, and count as no values. In our tests, crystals that were too anharmonic mostly came out at 0.4 to 0.9 times their measured conductivities, but CuI at 4 times. The force constants were fitted to the forces in 178 randomly displaced supercells, with Born charges found by perturbation theory with r²SCAN.", "By direction, the solution came to 4.13 W/(m K) along a, 3.19 along b and 3.11 along c.", "The heat capacity is 1.34 MJ/(m³ K). In displacements as large as classical thermal motion's, the cubic forces are 31% of the harmonic ones. The strongest bonds set that figure, which says little of a loosely held atom. Over all the modes, most of which carry little heat, the phonons' widths are on average 2.4% of their frequencies, and would be 1.2% without four-phonon scattering. Four-phonon collisions make 24% of the scattering of those that carry the heat.", "Half of the heat is carried by phonons below 35 cm⁻¹, and nine tenths below 78, in a spectrum that reaches 355 and whose widest gap runs from 209 to 228. Half is carried by free paths of over 42 nm, in modes that hold 1.3% of the heat capacity. Half is carried by phonons that are faster than 2.0 km/s, and half by those that live longer than 20 ps. These medians follow whichever modes still carry the heat, so more scattering can raise them.", "By frequency, in steps of 20 cm⁻¹ from zero, the shares of the heat are 20, 36, 25, 10, 3 and 2%, with 5% above 120. By branch, counted from the lowest at each wavevector, the first 6 carry 23, 30, 19, 7, 5 and 6%, and the other 18 together 11%.", "These are the 8 modes with the largest shares of the heat on this mesh of 1,309 wavevectors, each with its number of equivalent wavevectors, its frequency, speed and lifetime, and their joint share: branch 2 at q = (0, 0, 1/11), ×2, 12 cm⁻¹, 2.4 km/s, 330 ps, 2.7%; branch 2 at q = (1/17, 0, 0), ×2, 11 cm⁻¹, 2.6 km/s, 260 ps, 2.2%; branch 1 at q = (0, 0, 1/11), ×2, 12 cm⁻¹, 2.4 km/s, 250 ps, 2.0%; branch 3 at q = (1/17, 1/7, 1/11), ×8, 35 cm⁻¹, 3.8 km/s, 29 ps, 1.9%; branch 3 at q = (0, 1/7, 1/11), ×4, 33 cm⁻¹, 4.3 km/s, 35 ps, 1.7%; branch 3 at q = (0, 1/7, 0), ×2, 23 cm⁻¹, 4.2 km/s, 60 ps, 1.7%; branch 3 at q = (1/17, 0, 0), ×2, 19 cm⁻¹, 4.2 km/s, 76 ps, 1.7%; branch 3 at q = (1/17, 1/7, 0), ×4, 28 cm⁻¹, 3.9 km/s, 39 ps, 1.5%. The modes nearest Γ also stand for the longer waves that the mesh misses, so their shares, and those of the lowest frequencies, depend on the mesh. The four-phonon rates are sampled at random, so the lifetime and share of a mode that is scattered mostly that way can be far off.", "It would be 35% higher without four-phonon scattering, 2% higher with one isotope of each element, and 2% lower by relaxation times, which treat every collision as resisting the flow. Tunnelling between modes gives 3% of it, or 0.11 W/(m K), which is left out of the shares of the heat above. Our own correction for the longest sound waves, which phono3py's mesh samples poorly, gives 11% of the conductivity. In grains of 100 nm, whose walls scatter every phonon, it is 2.22 W/(m K), or 64% as much. Of the heat in those grains, tunnelling aside, half is carried below 45 cm⁻¹ and nine tenths below 95, and the lowest three branches carry 59%. With the bulk crystal's tunnelling, the conductivity within such a grain is 2.86 W/(m K) along a, 2.06 along b and 1.74 along c. Tunnelling isn't calculated again for the mean values without four-phonon scattering, with one isotope of each element and in grains, but is held at 0.11 W/(m K).", "By the fitted force constants, the lowest optical mode at Γ is 48 cm⁻¹, moving the atoms mostly along a, with 86% of its kinetic energy on Te (86% on Te2) and 14% on Mg (14% on Mg3); and the lowest mode of the waves that double the cell, at q = (0, 1/2, 0), is 27 cm⁻¹, moving the atoms mostly along a, with 85% of its kinetic energy on Te (49% on Te1 and 36% on Te2) and 15% on Mg. Under 40 cm⁻¹ the fit can be off by tens of cm⁻¹, and can hide a weak instability.", "A separate calculation of its harmonic spectrum, by frozen waves, found no imaginary mode at its own wavevectors.", "The remaining notes are on the crystal's structure and ground state.", "Another structure of this formula, one from Alexandria in space group Pmn2_1, lies 15 meV per atom below the crystal."]}, "run_times": {"this_property": ["Drawing of randomly displaced supercells: 1 s on 4 vCPUs (Intel Xeon).", "r²SCAN+rVV10 single point, 176 runs: from 6 s (24 atoms, 12 k-points) to 24 s (40 atoms, 12 k-points) on 16 vCPUs (AMD EPYC), summing to 35 min.", "r²SCAN+rVV10 single point, 6 runs (24 atoms, 8 k-points): 12 to 19 s each on 4 vCPUs (AMD EPYC), summing to 1.7 min.", "r²SCAN DFPT permittivity and Born charges with their ground state (8 atoms, 72 k-points, further k-points of its own for the field's response): 2.3 min on 4 vCPUs (Intel Xeon Platinum 8488C).", "phono3py and FourPhonon, phonon Boltzmann transport with three-phonon scattering and randomly sampled four-phonon processes, after a fit of force constants to given forces (8 atoms, 1,309 three-phonon q-points): 2.8 min on 16 vCPUs (Intel Xeon).", "Together these used 10 vCPU-hours."]}}